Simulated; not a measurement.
{"formula": "LaIrPO", "space_group": "P4/nmm", "property": "Mössbauer parameters", "of": {"nucleus": "193Ir"}, "method": {"name": "r²SCAN", "program": "dft", "known_error": "These runs use's own PAW data, which differ from the ground state's."}, "notes": ["Spin–orbit coupling is left out, which can move the gradients at and beside Ir. In our tests it moved some heavy elements' by next to nothing, and Bi's in Bi₂Se₃ by over half."], "caution": "Some of these results are doubtful; see the notes after them.", "values": {"sites": {"Ir": {"isomer_shift_mm_per_s": -0.49, "quadrupole_splitting_mm_per_s": 0.08}}}, "structure": {"origin_choice": 2, "cell": {"a": 3.999, "c": 8.685}, "sites": [["La", "2c", 0.25, 0.25, 0.3554], ["Ir", "2a", 0.75, 0.25, 0], ["P", "2c", 0.25, 0.25, 0.8534], ["O", "2b", 0.75, 0.25, 0.5]], "relaxed_in": "r²SCAN", "starting_structure": "a calculated one from the Alexandria database"}, "ground_state": {"method": "r²SCAN", "program": "dft", "energy_above_hull_meV_per_atom": 0, "magnetic_order": "none"}, "notes_on_the_results": {"notes": ["The parameters are for atoms at rest. Velocities are for the γ ray of 73 keV. The splitting has the sign of eQVzz, for the ground level's tabulated quadrupole moment Q of +751 mb (Stone, IAEA, INDC(NDS)-0833, 2021).", "At Ir, a coarser mesh of k-points changes the quadrupole splitting by 0.05 mm/s.", "So its gradient, in 10²¹ V/m², isn't given as a value: Vzz = +0.51 along c and η = 0.", "By Löwdin's projections in the DFT code, Ir's d orbitals hold 8.05 electrons, and dxy + dx²−y² − (dxz + dyz)/2 − dz² is −0.21, with z along the axis of Vzz. These counts move charge from anions to cations, so they compare only between sites with like neighbours, and to about 0.03 electron. A positive imbalance makes Vzz more positive, but uneven p orbitals, which aren't counted, often outweigh it.", "The isomer shift is against Ir metal, from the density at the nucleus by a straight line that is fitted to the measured shifts of 7 sites. So few sites make the known error itself unsure, and five of them are complex ions, which we calculated in salts of our own choice."]}, "run_times": {"this_property": ["r²SCAN single point with electric field gradients (8 atoms, 2,890 k-points): 92 s on 4 vCPUs (Intel Xeon).", "r²SCAN single point with electric field gradients on a coarser k-mesh as a check (8 atoms, 1,280 k-points): 23 s on 4 vCPUs (Intel Xeon).", "r²SCAN single point (8 atoms, 576 k-points): 25 s on 4 vCPUs (AMD EPYC).", "Together these used 9.3 vCPU-minutes."]}}